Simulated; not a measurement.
{"formula": "Sr2Bi3", "space_group": "Immm", "property": "Bader charges", "method": {"name": "r²SCAN+rVV10, with Bader's analysis of the density", "program": "our DFT code", "known_error": "In our tests on over 100 crystals, our DFT code's and VASP's mean charges of an element differed by 0.01 e in the median, and by about 0.3 e at most, in perchlorates, where our DFT code's match a calculation with all the electrons."}, "notes": ["Sites are numbered by element in the order of the structure's list, and are given only where an element's atoms differ by 0.05 e or more.", "A Bader charge is not an oxidation state: in a salt it's usually smaller, and in an alloy it also counts how the atoms share the space.", "Our own script averages the atoms' charges, and gives any maximum of the density on a bond between two like atoms of a non-metal or metalloid to those atoms.", "Electrons between the atoms, as in an electride, count as an atom's unless the density has a maximum there.", "The values leave out spin–orbit coupling."], "caution": "The crystal's structure or ground state is in some doubt; see the notes after the results.", "values": {"mean_charges_e": {"Sr": 1.38, "Bi": -0.92}, "charges_of_unlike_sites_e": {"Bi1": -0.61, "Bi2": -1.08}, "mean_basin_volumes_Å3": {"Sr": 21.7, "Bi": 44.0}}, "structure": {"cell": {"a": 4.574, "b": 7.99, "c": 9.587}, "sites": [["Sr", "4i", 0, 0, 0.2754], ["Bi", "2b", 0, 0.5, 0.5], ["Bi", "4g", 0, 0.2976, 0]], "relaxed_in": "r²SCAN+rVV10", "starting_structure": "a calculated one from the Alexandria database"}, "ground_state": {"method": "r²SCAN+rVV10", "program": "our DFT code", "energy_above_hull_meV_per_atom": 9, "magnetic_order": "none"}, "notes_on_the_results": {"notes": ["The remaining notes are on the crystal's structure and ground state.", "The crystal lies 9 meV per atom above another structure of this formula, a measured one (COD 4002360) in space group Pnna."]}, "run_times": {"this_property": ["Our DFT code, r²SCAN+rVV10 single point with Bader charges (5 atoms, 540 k-points): 17 s on 4 vCPUs (AMD EPYC)."]}}